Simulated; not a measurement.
{"formula": "Gd2Ni17", "space_group": "P6_3/mmc", "property": "relaxed structure and formation energy", "method": {"name": "r²SCAN", "program": "dft", "known_error": "On magnetic metals in our tests, it missed measured formation enthalpies by 0.08 eV per atom and volumes by 2% on average. Its competing phases and elements may have used any of our builds. Put on one zero, their energies agreed within 0.13 meV per atom in nine of ten, but about one magnetic run in fifty ended in another state."}, "notes": ["A learned potential took the relaxation's first steps, and DFT finished it. No distortion of lower symmetry was looked for, except any that an order of spins or orbitals brings, so the crystal may be unstable against one.", "The hull is built from a list of measured and predicted phases of these elements, in the same method. Most of those were relaxed by a learned potential and then loosely by DFT, which in a few left the potential's cell as it was.", "In our tests the cohesive energies of 22 transition metals missed by 0.4 eV per atom on average, and a compound carries its elements' errors in proportion.", "The states at the Fermi level are averaged over about 0.1 eV.", "A label such as Gd1 counts that element's sites, in the structure's order.", "The formation energy is relative to ferromagnetic hcp Gd and ferromagnetic fcc Ni.", "r²SCAN can give a metal moments that are too large, or that the real one lacks, and can choose the wrong order."], "caution": "Some of these results are doubtful; see the notes after them.", "structure": {"cell": {"a": 8.243, "c": 7.949}, "sites": [["Gd", "2b", 0, 0, 0.25], ["Gd", "2c", "1/3", "2/3", 0.25], ["Ni", "4f", "1/3", "2/3", 0.6033], ["Ni", "6g", 0.5, 0, 0], ["Ni", "12j", 0.3742, 0.0462, 0.25], ["Ni", "12k", 0.166, 0.332, 0.0201]], "relaxed_in": "r²SCAN", "before_relaxation": {"source": "a calculated one from the Materials Project", "space_group": "P6_3/mmc", "cell": {"a": 8.29, "c": 8.011}, "sites": [["Gd", "2b", 0, 0, 0.25], ["Gd", "2c", "1/3", "2/3", 0.25], ["Ni", "4f", "1/3", "2/3", 0.6023], ["Ni", "6g", 0.5, 0, 0], ["Ni", "12j", 0.3718, 0.0439, 0.25], ["Ni", "12k", 0.1659, 0.3318, 0.0205]]}}, "values": {"formation_energy_eV_per_atom": -0.158, "energy_above_hull_meV_per_atom": 15, "cohesive_energy_eV_per_atom": 4.74, "band_gap_eV": 0.0, "states_at_fermi_level_per_eV_per_atom": 1.0, "unenhanced_sommerfeld_coefficient_mJ_per_K2_per_mol_of_atoms": 2.35, "density_g_per_cm3": 9.32, "volume_Å3_per_atom": 12.31, "magnetic_order": "ferrimagnetic", "kind_of_order_is_decided_in_this_method": false, "net_moment_μB_per_formula_unit": 5.12, "dimensions_of_bonding": 3, "is_polar": false, "nearest_neighbours_Å": {"Ni–Ni": 2.32, "Gd–Ni": 2.81}, "neighbours": {"Gd1": "18 Ni (6 at 2.91, 6 at 2.99 and 6 at 3.20 Å)", "Gd2": "20 Ni at 2.81 to 3.10 Å", "Ni1": "13 Ni at 2.33 to 2.66 Å and 1 Gd at 2.81 Å", "Ni2": "10 Ni (4 at 2.36, 4 at 2.39 and 2 at 2.52 Å) and 2 Gd at 3.10 Å [icosahedron]", "Ni3": "10 Ni at 2.32 to 2.66 Å and 2 Gd at 2.91 and 2.97 Å [distorted icosahedron]", "Ni4": "9 Ni at 2.39 to 2.58 Å and 3 Gd (1 at 2.99, 1 at 3.01 and 1 at 3.20 Å)"}, "shortest_distances_of_other_pairs_Å": {"Gd–Gd": 3.97}, "lowest_mixture_of_other_formulas": [{"formula": "GdNi5", "space_group": "P6/mmm", "share_of_atoms": 0.632, "formation_energy_eV_per_atom": -0.274, "structure_is_from": "the Materials Project"}, {"formula": "Ni", "share_of_atoms": 0.368}], "energy_above_that_mixture_meV_per_atom": 15}, "measured": ["Measured at an unlisted temperature: a = 8.430 Å and c = 8.040 Å (Bulletin de la Societe Francaise de Mineralogie et de Cristallographie 92, 9, 1969; COD 1522367). The relaxed volume is 5.5% smaller. Only the cell is compared, since that entry's coordinates are uncertain.", "Measured: density 8.796 g/cm³ (from lattice constants).", "Measured: saturation moment per atom 0.463 μB.", "Measured: saturation moment per atom 0.493 μB (possible nickel contamination, not corrected).", "Measured: saturation moment per atom 0.463 μB (corrected for about 2% nickel impurity).", "Measured: volume 13.02 Å³/atom (diffraction)."], "notes_on_the_results": {"notes": ["Another structure of this formula, one built by analogy in space group R-3m, lies 3 meV per atom above the crystal, which counts as a tie, and has nearly the same volume.", "The relaxed crystal is itself among the listed phases, one from the Materials Project, and the Materials Project or the COD lists a sample in its space group.", "The magnetic order is undecided, since the lowest states are too close to rank with confidence."]}, "run_times": {"relaxation_and_ground_state": ["The learned potential PET-OMat, first guess at the structure, which DFT may not use (38 atoms): 10 s on 4 vCPUs (AMD EPYC).", "r²SCAN single point (38 atoms, 3×3×3 k-mesh, spin-polarised): 33 s on 4 vCPUs (AMD EPYC).", "r²SCAN single point, 85 runs (spin-polarised): from 14 s to 4.5 min (both of those: 38 atoms, 5×5×5 k-mesh, light settings) on 16 vCPUs, summing to 95 min.", "r²SCAN relaxation (38 atoms, 5×5×5 k-mesh, spin-polarised, 4 steps): 31 s on 16 vCPUs (AMD EPYC).", "r²SCAN single point, with its SCF unconverged, 2 runs (38 atoms, 5×5×5 k-mesh, spin-polarised, light settings): 19 to 31 min each on 16 vCPUs (AMD EPYC).", "r²SCAN single point, 3 runs (38 atoms, 5×5×5 k-mesh, spin-polarised, light settings): 21 to 43 min each on 32 vCPUs (Intel Xeon), summing to 92 min.", "r²SCAN single point (38 atoms, 5×5×5 k-mesh, spin-polarised, light settings): 11 min on 16 vCPUs (Intel Xeon).", "r²SCAN single point with band energies (38 atoms, 252 k-points, bands at 68 k-points, spin-polarised): 3.1 min on 16 vCPUs (Intel Xeon).", "Together these used 92 vCPU-hours."]}}